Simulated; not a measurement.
{"property": "capture of carriers at a defect's level", "host": "diamond", "formula": "C", "space_group": "Fd-3m", "defect": "Ge on a site of C next to an interstitial C", "symbol": "Ge_C–C_i", "level": "(0/-1)", "series": ["Capture at the levels of Ge_C–C_i in diamond", "Capture at the (0/-1) level of Ge_C in diamond, alone and with a neighbouring defect", "Capture at the (0/-1) level of C_i in diamond, alone and with a neighbouring defect"], "method": "Every value is calculated by DFT, and not measured, in our plane-wave PAW DFT code. Each is under its method's name: the screened hybrid HSE06; DD-r²SCAN, which is r²SCAN with a share of 1/ε∞ = 0.173 of unscreened exact exchange; the middle-range hybrid HISS; or plain r²SCAN, whose gap is too narrow. The cell has 216 sites, on r²SCAN's lattice, with a shifted 2×2×2 k-mesh and smooth cutoffs centred on 390 eV (HSE06, DD-r²SCAN, HISS and r²SCAN). Each charge's start came from a search of many sites, shapes and spins in r²SCAN and HSE06, on an earlier build, or from further HSE06 relaxations that bettered it. HSE06 relaxed those starts. To find two states that a downhill path joins, one charge's structure is then given the other charge and relaxed. Each method relaxed both states at those spins, and followed each along the line through the minima, with closed shells kept unpolarised. Lower electronic states were searched for at both minima's structures, and not at the other points. The points take a looser SCF tolerance than the default, which moved a test's energy by under 0.2 meV. Where the carrier leaves its orbital on the defect, the difference of the two curves is extended as a straight line. Levels have Kumagai and Oba's correction (Phys. Rev. B 89, 195205), and count from that method's own band edges. Cross-sections follow Alkauskas, Yan and Van de Walle (Phys. Rev. B 90, 075202), on each method's anharmonic curves. All take HSE06's electron–phonon coupling with the bands within 26 meV of the edge, uncorrected for the cell's charge, and a point charge's Sommerfeld factor at HSE06's harmonic mean mass. That analysis is by our own code. There is no spin–orbit coupling, dispersion term, vibrational entropy or narrowing of the gap by vibrations.", "lab_check": {"result": "This kind missed most of the marks that were set before it was compared with measurements. Only its levels passed. The figures are HSE06's, mostly for Si, Ge and GaN, and no gate oxide or silicon nitride was checked.", "levels": "Passed in HSE06 and DD-r²SCAN, and missed in the other two. 55 of 57 were found, and missed by 0.13 eV on average (10% of the gap), and by up to 0.67. DD-r²SCAN's missed by 0.13, HISS's by 0.18 and r²SCAN's by 0.28. Differences within a host missed by 0.14 eV, which is 90% of their mean size, though those over 0.2 eV had the right sign in 93% of pairs. The only three in oxides (Ga₂O₃ and ZnO) were all about 0.4 eV too shallow (34 to 71% of their depth). HSE06's gaps of GaN and AlN are 8% too narrow, and the other hybrids' 5 to 16% too wide. Oxides' gaps may be further off.", "relaxation_energies": "Missed. 20 were too large by 0.17 eV on average (53% of the measured mean), as an offset and not a factor, and the other hybrids' were larger still. In GaN about 0.07 eV of that comes from how the measured ones are defined. Changes within a host were good to 28%, and those over 0.1 eV had the right sign in 96% of pairs. Ten phonon energies were 37% too low, largely as they leave out the ions beyond the cell.", "light": "Missed. All 16 energies were too low, by 0.45 eV on average (17%; DD-r²SCAN's missed by 12% and HISS's by 11%) and by up to 1.3 in ZnO, though changes over 0.2 eV within a host all had the right sign. Ten widths in GaN were within 11% on average, but their order was unreliable.", "cross_sections": "Missed badly. 30 of 44 got a value. The 16 that release under three times their relaxation energy were off by a median factor of 10, and by up to 10⁵. The other 14 were off by a median factor of about 6,000, and by up to 10¹⁰ or more, nearly all too low, as were all 7 at attractive centres.", "barriers": "Missed. The cross-sections' own had a value for only 11, which missed by 0.02 eV on average, or as much as their size. Of the 16 classical barriers on the curves, 8 were under 0.1 eV, and the rest were 0.12 to 2.3 eV. So a high barrier or a small cross-section here doesn't show that the real capture is slow."}, "known_error": "A random sample, of 69 levels of 25 defects, was repeated in HSE06 in a cell about twice as large, at one k-point. In gaps over 2 eV the levels moved by 0.3% of the gap on average, the relaxation energies by 1.5% of their mean and the barriers by 5% of theirs. In narrower gaps those were 1.3%, 7% and 27%, the last mostly in a few cases. Cross-sections typically moved under twofold, but at worst by over 10⁵ (in Ge). By the later, fuller set of those repeats, about one in nine distances between the minima, and one in seven Huang–Rhys factors, moved by 10% or more. Searching 26 crossings in all coordinates changed their barriers by about 20% of their mean, and lowered 5 by over 0.1 eV. In a small cell, VASP's HSE06 repeated 172 sums of the two relaxation energies to 0.3% of their mean in the wider gaps, and to 0.5% in the narrower. In one more it ended in another electronic state, and was 55% higher. A barrier that rests on an extended curve is rough. Searching 61 defects again, with three times the random moves, found a lower state at 7 of their 183 stable charges (4%).", "definitions": "Q is the mass-weighted distance along the straight line from the higher charge's minimum (x = 0) to the lower's (x = 1). A charge's relaxation energy is its energy at the other's structure above its own minimum. Its phonon energy is from the cell's curvature along Q about that minimum, and its Huang–Rhys factor counts the phonons in its relaxation. A barrier on the curves is the least classical energy at which the two states meet, with the carrier at its band's edge. Tunnelling or a crossing off the line can make a real activation energy far lower, and a repulsive centre's field adds to it. Marcus's is (released − λ)²/4λ, for the mean relaxation energy λ, where the two are within twofold. A capture is inverted if it releases more than the final charge's relaxation energy. Light's energies are vertical ones, between the level and that band's edge. They're given where they lie in the gap and both charges keep the carrier on the defect, and don't show that it glows. A width is at half height, for a Gaussian. It takes one vibration along the line for all those in the cell, and so is narrower than they would give wherever soft and stiff ones both take part. A cross-section is for direct capture by many phonons alone, into one final structure, and is the coefficient over √(3kT/m), with the density-of-states mass. It leaves out capture through excited or hydrogen-like states, other vibrations, Auger capture and light, so a real one can be far larger. The carrier is taken to be in its band, though many oxides trap holes by themselves. A host's atom between the sites, with an empty site beside it, has sometimes just swung aside by about 1 Å, with its bonds whole. A small v is a vacancy.", "notes_with_values_in_HSE06_unless_they_name_another_method": ["Some of these results are doubtful; see the notes after them."], "band_gap_eV": {"HSE06": 5.29, "DD-r²SCAN": 5.59, "HISS": 6.02, "r²SCAN": 4.36}, "level_above_valence_band_eV": {"HSE06": 3.06, "DD-r²SCAN": 3.28, "HISS": 3.54, "r²SCAN": 2.6}, "distance_between_the_minima_u½Å": {"HSE06": 1.44, "DD-r²SCAN": 1.5, "HISS": 1.56, "r²SCAN": 1.42}, "longest_move_of_an_atom_Å": {"HSE06": 0.16, "DD-r²SCAN": 0.17, "HISS": 0.18, "r²SCAN": 0.16}, "states": [{"charge": 0, "net_spin_μB": 0, "structure_in_HSE06": "One Ge lies on a 4-fold site of C, with 4 C at 1.79 to 1.82 Å. One C lies 0.68 Å from a 4-fold site of C, with 3 C at 1.31 to 1.39 Å. Those two atoms are 2.60 Å apart. Of the host's other atoms, these have drawn apart: C–C from 1.54 to 2.17 Å and C–C from 1.54 to 2.31 Å.", "relaxation_energy_eV": {"HSE06": 0.46, "DD-r²SCAN": 0.52, "HISS": 0.58, "r²SCAN": 0.44}, "phonon_energy_meV": {"HSE06": 43, "DD-r²SCAN": 44, "HISS": 44, "r²SCAN": 43}, "Huang_Rhys_factor": {"HSE06": 11.0, "DD-r²SCAN": 12.0, "HISS": 13.0, "r²SCAN": 10.0}}, {"charge": -1, "net_spin_μB": 1, "structure_in_HSE06": "One Ge lies on a 4-fold site of C, with 5 C at 1.80 to 2.07 Å. One C lies 0.68 Å from a 4-fold site of C, with 3 C at 1.33 to 1.40 Å. Those two atoms are 2.43 Å apart. Of the host's other atoms, these have drawn apart: C–C from 1.54 to 2.17 Å and C–C from 1.54 to 2.38 Å.", "relaxation_energy_eV": {"HSE06": 0.5, "DD-r²SCAN": 0.54, "HISS": 0.58, "r²SCAN": 0.48}, "phonon_energy_meV": {"HSE06": 53, "DD-r²SCAN": 53, "HISS": 54, "r²SCAN": 53}, "Huang_Rhys_factor": {"HSE06": 9.5, "DD-r²SCAN": 10.0, "HISS": 11.0, "r²SCAN": 9.1}}], "electron_capture": {"reaction": "Ge_C–C_i(0) + e⁻ → Ge_C–C_i(-1)", "centre": "neutral", "energy_released_eV": {"HSE06": 2.24, "DD-r²SCAN": 2.3, "HISS": 2.48, "r²SCAN": 1.76}, "barrier_on_the_curves_eV": {"HSE06": "not found, as the level stops moving", "DD-r²SCAN": "not found, as the level stops moving", "HISS": "not found, as the level stops moving", "r²SCAN": "not found, as the level stops moving"}, "Marcus's_barrier_eV": {"HSE06": 1.6, "DD-r²SCAN": 1.48, "HISS": 1.56, "r²SCAN": 0.92}, "emitted_light_eV": {"HSE06": 1.74, "DD-r²SCAN": 1.77, "HISS": 1.9, "r²SCAN": 1.28}, "its_width_at_0_K_eV": {"HSE06": 0.31, "DD-r²SCAN": 0.31, "HISS": 0.32, "r²SCAN": 0.3}, "absorbed_light_that_frees_the_carrier_eV": {"HSE06": 2.7, "DD-r²SCAN": 2.83, "HISS": 3.06, "r²SCAN": 2.2}, "no_cross_section": "The curves give none."}, "hole_capture": {"reaction": "Ge_C–C_i(-1) + h⁺ → Ge_C–C_i(0)", "centre": "attractive", "energy_released_eV": {"HSE06": 3.06, "DD-r²SCAN": 3.28, "HISS": 3.54, "r²SCAN": 2.6}, "barrier_on_the_curves_eV": {"HSE06": "not found, as the level stops moving", "DD-r²SCAN": "not found, as the level stops moving", "HISS": "not found, as the level stops moving", "r²SCAN": "not found, as the level stops moving"}, "Marcus's_barrier_eV": {"HSE06": "over 2.5", "DD-r²SCAN": "over 2.5", "HISS": "over 2.5", "r²SCAN": 2.49}, "emitted_light_eV": {"HSE06": 2.6, "DD-r²SCAN": 2.76, "HISS": 2.96, "r²SCAN": 2.16}, "its_width_at_0_K_eV": {"HSE06": 0.3, "DD-r²SCAN": 0.32, "HISS": 0.34, "r²SCAN": 0.29}, "absorbed_light_that_frees_the_carrier_eV": {"HSE06": 3.56, "DD-r²SCAN": 3.82, "HISS": 4.12, "r²SCAN": 3.08}, "no_cross_section": "The curves give none."}, "agreement_between_methods": {"the_level_lies": {"in the gap's upper half": "HSE06, DD-r²SCAN, HISS and r²SCAN"}, "the_electron's_capture_is": {"inverted": "HSE06, DD-r²SCAN, HISS and r²SCAN"}, "the_hole's_capture_is": {"inverted": "HSE06, DD-r²SCAN, HISS and r²SCAN"}, "range_of_λ_among_the_hybrids_as_percent_of_its_mean": 18}, "atoms_in_HSE06": {"orbital_that_takes_the_carrier": "By Löwdin's projections at x = 0.5 and one k-point, which can make like atoms differ, it has 54% on C2 (mostly p), 10% on C4 (mostly p) and 5% on C7 (mostly p), and 2% on the half of the atoms that is furthest from the defect.", "bonds_and_near_distances_that_change_most_Å_from_0_to_-1": ["C2–Ge1 2.367 → 2.066", "C7–Ge1 1.815 → 1.904", "C9–C4 1.465 → 1.440", "C8–C4 1.465 → 1.440", "C2–C1 1.308 → 1.326", "C8–C10 1.580 → 1.597"], "columns": "atom | place at x = 0, in Å from the defect's middle | move to x = 1, in Å | moments at x = 0 and 1, in μB", "nearest_atoms": ["Ge1 | 0.89 0.33 0.89 | -0.10 0.03 -0.10 | -0.04 0.01", "C1 | -0.89 -0.33 -0.89 | 0.03 -0.01 0.03 | 0.42 0.47", "C2 | -0.73 0.95 -0.73 | 0.11 -0.01 0.11 | -0.38 0.05", "C3 | -1.81 -0.78 -1.81 | 0.02 0.01 0.02 | 0.03 0.05", "C4 | -0.01 -0.96 -0.01 | 0.01 -0.09 0.01 | -0.03 0.04", "C5 | -0.07 1.38 1.98 | 0.00 0.01 0.02 | -0.01 0.00", "C6 | 1.98 1.38 -0.07 | 0.02 0.01 0.00 | -0.01 0.00", "C7 | 1.96 -0.67 1.96 | -0.03 0.03 -0.03 | -0.02 0.00", "C8 | 1.00 -1.60 -0.85 | 0.00 -0.03 0.00 | 0.02 0.03", "C9 | -0.85 -1.60 1.00 | 0.00 -0.03 0.00 | 0.02 0.03", "C10 | 1.85 -0.56 -1.70 | 0.00 0.00 0.01 | 0.00 0.00"]}, "curves_in_HSE06": {"columns": "x | Q in u½Å | the cell's energy in eV above its own minimum, of Ge_C–C_i(0) | of Ge_C–C_i(-1). Brackets mark a point that the curve leaves out, as one charge's electrons are changing their state there or before it, and a dash one that wasn't obtained.", "points": ["-2.27 | -3.27 | 2.625 | (3.940)", "-1.70 | -2.45 | 1.419 | 2.725", "-1.13 | -1.63 | 0.608 | 1.790", "-0.55 | -0.79 | 0.141 | 1.049", "0.00 | 0.00 | 0.000 | 0.502", "0.25 | 0.36 | 0.029 | 0.304", "0.50 | 0.72 | 0.116 | 0.146", "0.75 | 1.08 | 0.260 | 0.040", "1.00 | 1.44 | 0.461 | 0.000", "1.48 | 2.13 | 1.008 | 0.191", "1.82 | 2.63 | 1.595 | 0.648", "2.15 | 3.10 | 2.426 | 1.451", "2.46 | 3.54 | (3.603) | 2.659"]}, "host_crystal": {"primitive_cell_Å": ["0.0000 1.7799 -1.7799", "-1.7799 -1.7799 0.0000", "0.0000 1.7799 1.7799"], "supercell_matrix": [[-3, 0, 3], [-3, 0, -3], [-3, -6, -3]], "nearest_image_Å": 10.7, "means_over_directions_in_r²SCAN": {"optical_permittivity": 5.78, "static_permittivity": 5.78}, "masses_of_one_band_and_valley_in_HSE06": {"electron": {"density_of_states": 0.48, "harmonic_mean": 0.37}, "hole": {"density_of_states": 0.61, "harmonic_mean": 0.33}}}, "notes_on_the_results": {"notes_with_values_in_HSE06_unless_they_name_another_method": ["In the search for starts Ge_C–C_i(0) had another spin within 0.1 eV, so its spin is undecided.", "In r²SCAN the search's lowest Ge_C–C_i(0) had a net spin of 2 μB, but that method's values here are at HSE06's spin.", "Ge_C–C_i(0) has opposed moments, and may be a broken-symmetry stand-in for its true spin state.", "In HSE06, DD-r²SCAN, HISS and r²SCAN the level stops moving along the line before it reaches the conduction band. An excited state, which an extended curve may follow, or other motions could still take it there, so this doesn't show that electrons are captured slowly.", "In HSE06, DD-r²SCAN, HISS and r²SCAN the level stops moving along the line before it reaches the valence band. An excited state, which an extended curve may follow, or other motions could still take it there, so this doesn't show that holes are captured slowly."]}, "run_times": ["HSE06 relaxation and search for lower electronic states in our DFT code, 3 runs (217 atoms): 23 to 36 s each on one H100.", "HSE06 in our DFT code: both charges' relaxations, the points of both curves, and the searches for lower electronic states (217 atoms): 217 s on one H100.", "HSE06 relaxation of the perfect supercell, and band edges in the primitive cell, in our DFT code (216 atoms): 9 s on one H200.", "HSE06 electron–phonon couplings with the band edges in our DFT code (217 atoms): 126 s on one H100.", "DD-r²SCAN in our DFT code: both charges' relaxations, the points of both curves, and the searches for lower electronic states (217 atoms): 252 s on one H100.", "DD-r²SCAN relaxation of the perfect supercell, and band edges in the primitive cell, in our DFT code (216 atoms): 15 s on one H200.", "HISS in our DFT code: both charges' relaxations, the points of both curves, and the searches for lower electronic states (217 atoms): 262 s on one H100.", "HISS relaxation of the perfect supercell, and band edges in the primitive cell, in our DFT code (216 atoms): 27 s on one H200.", "r²SCAN in our DFT code: both charges' relaxations, the points of both curves, and the searches for lower electronic states (217 atoms): 1,824 s on 32 vCPUs (Intel Xeon 6975P-C).", "r²SCAN relaxation of the perfect supercell, and band edges in the primitive cell, in our DFT code (216 atoms): 27 s on 32 vCPUs (Intel Xeon)."]}